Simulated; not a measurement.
{"reaction": "[Lu(OMe)3]2 → 2 Lu(OMe)3", "what": "Splitting the dimer of trimethoxolutetium, in the gas", "ligands": {"OMe": "methoxo"}, "about": "Each species is calculated as one uncharged molecule in vacuum, in its lowest form found, whatever its form in a real solid, liquid or vapour. Molecules are chosen to fill series, and some have never been made.", "series": ["Splitting the dimer of M(OMe)3, in the gas", "Splitting the dimer of LuZ3, in the gas"], "method": {"program": "The DFT code, in Gaussian basis sets, with all electrons and scalar relativity (X2C).", "structures": "Shapes, conformers and spins were searched with the learned potential OrbMol-v2. The lowest few of each spin were then relaxed in PBE0-D3(BJ), which also gave the harmonic vibrations. That used x2c-TZVPPall on C and H, and the energies' basis on other atoms.", "energies": "Single points on those structures, each with a search for lower electronic states, in x2c-TZVPPall (quadruple zeta from K on) with added diffuse functions, and with no counterpoise correction. Open shells are unrestricted, and so is a singlet where that lowers it. Each species has the spin that is lowest in ωB97M-V, which is the main method. ωB97M(2) is a double hybrid.", "CCSD(T)": "On restricted Hartree–Fock orbitals, in x2c-TZVPPall, plus MP2's change on going to x2c-QZVPPall with added diffuse functions. Hf to Hg instead have cc-pwCVTZ-PP and cc-pwCVQZ-PP, with core potentials. The valence is correlated, with any shells just under it, and the rest is frozen. It isn't extrapolated to a complete basis.", "thermal_terms": "An ideal gas at 1 bar, of rigid rotors with PBE0-D3(BJ)'s unscaled harmonic vibrations. The entropy of modes under about 100 cm⁻¹ is damped by Grimme's formula. Only one conformer counts, so entropies and free energies of floppy molecules are rough. All the methods share these terms, and the spin–orbit shift.", "charges_and_bond_orders": "Intrinsic charges and spin populations come from the DFT code's own form of intrinsic atomic orbitals, and bond orders are Wiberg–Mayer indices in similar orbitals.", "spin_orbit_coupling": "Its shift is that of self-consistent two-component PBE0, in a triple-zeta basis with spin–orbit core potentials on heavy atoms. A light degenerate radical has its first-order lowering instead, and a free F, Cl or Br atom has its hydride's shift plus that lowering (an atom's from the DFT code's built-in PBE atom)."}, "check_against_measurements": "This reaction counts as unchecked, as the check had too few cases like it. On 20 measured enthalpies of splitting dimers (halides of Li, Na, K, Al, Ga, In, Sn and Fe, and Al2Me6), ωB97M-V is off by a mean of 5 kJ/mol (3.1%), and passes the marks that were set beforehand.", "check_of_the_search": "Of 139 random reactions that were searched again, with 2.5 times the effort and other random starts, 0 of 263 species and 2 of 32 saddles came out over 4 kJ/mol lower. The largest fall in a barrier was 41 kJ/mol (13%). The reaction enthalpies moved by a mean of 0.1 kJ/mol (0.04%). That leaves out 1 whose repeat hadn't ended.", "products_less_reactants": {"enthalpy_at_298_K_kJ_per_mol": {"ωB97M-V": 280.5, "PBE0-D3(BJ)": 273.7, "r²SCAN-D4": 283.1, "ωB97M(2)": 287.2, "CCSD(T)": 289.7}, "agreement": "The 5 values agree on its sign. They span 16 kJ/mol, or 6% of ωB97M-V's.", "its_parts_kJ_per_mol": {"ωB97M-V electronic energy": 286.8, "spin–orbit shift": -0.5, "PBE0-D3(BJ) zero-point energy": -4.9, "heating to 298 K": -0.9}, "PBE0-D3(BJ)_entropy_at_298_K_J_per_mol_K": 189, "ωB97M-V_Gibbs_energy_at_1_bar_kJ_per_mol": {"298 K": 224, "500 K": 183, "700 K": 142}, "D3(BJ)_dispersion's_part_of_PBE0's_value_kJ_per_mol": 20.3}, "ceilings_on_the_rate": {"method": "A rough ceiling, as no path was searched: the equilibrium constant, times the rate at which the two products would rejoin if every collision of hard spheres 5 Å across did so, and at most kT/h. A barrier to rejoining, a change of spin or the need to line up makes the real rate lower, perhaps by powers of ten. It's the forward rate alone, in the high-pressure limit, so a small molecule at a reactor's pressure can be far slower, and a surface far faster. The rates aren't checked against measurements, and an error of 10 kJ/mol changes one 8-fold at 300 °C. The methods share their entropies, whose error can be tenfold too, and isn't in the spread.", "200 °C": {"log10_of_the_rate_per_s": {"ωB97M-V": -11.6, "PBE0-D3(BJ)": -10.8, "r²SCAN-D4": -11.9, "ωB97M(2)": -12.3, "CCSD(T)": -12.6}, "spread_across_methods_in_powers_of_ten": 1.8, "in_ωB97M-V": {"set_by": "the products' parting", "ΔH_kJ_per_mol": 278, "log10_of_the_prefactor_of_exp(−ΔH/RT)_per_s": 19.1}}, "300 °C": {"log10_of_the_rate_per_s": {"ωB97M-V": -6.1, "PBE0-D3(BJ)": -5.5, "r²SCAN-D4": -6.4, "ωB97M(2)": -6.7, "CCSD(T)": -7.0}, "spread_across_methods_in_powers_of_ten": 1.5, "in_ωB97M-V": {"set_by": "the products' parting", "ΔH_kJ_per_mol": 276, "log10_of_the_prefactor_of_exp(−ΔH/RT)_per_s": 19.0}}, "400 °C": {"log10_of_the_rate_per_s": {"ωB97M-V": -2.3, "PBE0-D3(BJ)": -1.8, "r²SCAN-D4": -2.5, "ωB97M(2)": -2.8, "CCSD(T)": -3.0}, "spread_across_methods_in_powers_of_ten": 1.2, "in_ωB97M-V": {"set_by": "the products' parting", "ΔH_kJ_per_mol": 274, "log10_of_the_prefactor_of_exp(−ΔH/RT)_per_s": 19.0}}}, "species": [{"species": "[Lu(OMe)3]2", "name": "trimethoxolutetium dimer", "formula": "C6H18Lu2O6", "spin": "singlet", "starts_relaxed": {"by the learned potential": 88, "by DFT, until clearly higher": 3}, "in_PBE0-D3(BJ)": {"bonds_to_the_centre": [{"ligand": "OMe", "count": 4, "distances_Å": {"Lu–O": 1.986}, "bond_order": 0.92, "relaxed_force_constant_N_per_m": 318, "ligand's_intrinsic_charge_e": -0.44}, {"ligand": "OMe", "count": 2, "binds": "bridging", "distances_Å": {"Lu–O": [2.186, 2.186]}, "sum_of_those_bonds'_orders": 0.98, "ligand's_intrinsic_charge_e": -0.41}], "angles_degrees": {"O–Lu–O": [78, 110, 117, 118]}, "distance_between_the_centres_Å": 3.389, "bond_order_between_the_centres": 0.02, "centre's_charge_e": {"intrinsic": 1.3, "Bader": 2.21}, "dipole_moment_D": 0.01, "highest_filled_level_eV": -7.09, "orbital_gap_eV": 6.17, "zero_point_energy_kJ_per_mol": 648.3, "entropy_at_298_K_J_per_mol_K": 759, "strongest_harmonic_infrared_bands_[cm⁻¹,km/mol]": [[1104, 445], [1211, 1196], [1230, 600], [2978, 667], [3033, 455]], "atoms_Å": "Lu 0.000 0.000 0.000; C 1.002 1.515 -2.832; O 0.518 0.881 -1.703; H 0.846 0.904 -3.731; H 0.499 2.475 -2.999; H 2.078 1.715 -2.754; C -1.882 -2.233 -1.405; O -1.700 -1.333 -0.333; H -2.907 -2.186 -1.788; H -1.680 -3.259 -1.086; H -1.213 -1.993 -2.239; C 2.541 -1.128 1.894; O 1.452 -0.667 1.180; H 2.325 -2.087 2.382; H 2.833 -0.420 2.681; H 3.416 -1.277 1.248; Lu -3.257 -0.369 0.861; C -4.231 -1.880 3.705; O -3.765 -1.250 2.567; H -5.264 -2.230 3.580; H -4.217 -1.205 4.570; H -3.615 -2.752 3.961; C -1.381 1.871 2.259; O -1.559 0.968 1.190; H -0.367 1.806 2.666; H -1.554 2.899 1.927; H -2.074 1.653 3.079; C -5.808 0.737 -1.033; O -4.712 0.290 -0.320; H -5.825 0.315 -2.046; H -6.751 0.458 -0.544; H -5.801 1.830 -1.136"}}, {"species": "Lu(OMe)3", "name": "trimethoxolutetium", "formula": "C3H9LuO3", "spin": "singlet", "starts_relaxed": {"by the learned potential": 32, "by DFT, until clearly higher": 1}, "in_PBE0-D3(BJ)": {"bonds_to_the_centre": [{"ligand": "OMe", "count": 3, "distances_Å": {"Lu–O": 1.989}, "bond_order": 0.91, "relaxed_force_constant_N_per_m": 321, "ligand's_intrinsic_charge_e": -0.46}], "angles_degrees": {"O–Lu–O": [120]}, "centre's_charge_e": {"intrinsic": 1.39, "Bader": 2.22}, "dipole_moment_D": 0.06, "highest_filled_level_eV": -7.05, "orbital_gap_eV": 5.52, "zero_point_energy_kJ_per_mol": 321.7, "entropy_at_298_K_J_per_mol_K": 474, "strongest_harmonic_infrared_bands_[cm⁻¹,km/mol]": [[194, 87], [445, 224], [1208, 1311], [2981, 458], [3038, 334]], "atoms_Å": "Lu 0.000 0.000 0.000; C -1.492 3.022 0.088; O -0.880 1.783 0.042; H -2.254 3.064 0.877; H -1.991 3.256 -0.861; H -0.768 3.822 0.284; C 3.259 -0.233 -0.833; O 1.920 -0.146 -0.498; H 3.745 0.750 -0.809; H 3.803 -0.889 -0.142; H 3.391 -0.641 -1.843; C -1.724 -2.776 0.830; O -1.029 -1.630 0.490; H -2.047 -2.751 1.878; H -2.625 -2.896 0.214; H -1.110 -3.676 0.695"}}], "notes_on_the_results": {"remarks": ["The dimer is bridged by 2 OMe."]}, "run_times": ["search over shapes, conformers and spins, with the learned potential OrbMol-v2, 2 runs (16 to 32 atoms): 62 to 692 s each on 4 vCPUs (AMD EPYC).", "PBE0-D3(BJ) relaxations and vibrations, in the DFT code (32 atoms): 3,615 s on 16 vCPUs (AMD EPYC).", "single points in four functionals, with PBE0's charges and bond orders, in the DFT code (32 atoms): 335 s on 16 vCPUs (AMD EPYC).", "PBE0-D3(BJ) relaxations and vibrations, in the DFT code (16 atoms): 203 s on 8 vCPUs (AMD EPYC).", "single points in four functionals, with PBE0's charges and bond orders, in the DFT code (16 atoms): 144 s on 8 vCPUs (AMD EPYC).", "PBE0 single points without and with spin–orbit coupling, in the DFT code (32 atoms): 54 s on 16 vCPUs (AMD EPYC).", "CCSD(T) in a triple-zeta basis, and MP2 in a quadruple-zeta one, in the DFT code (32 atoms): 145 s on one H200.", "PBE0 single points without and with spin–orbit coupling, in the DFT code (16 atoms): 24 s on 8 vCPUs (AMD EPYC).", "CCSD(T) in a triple-zeta basis, and MP2 in a quadruple-zeta one, in the DFT code (16 atoms): 470 s on 16 vCPUs (AMD EPYC)."]}